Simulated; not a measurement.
{"formula": "CaLaY2Ru", "space_group": "P4/mmm", "property": "optical response and colour of a metal", "method": {"name": "r²SCAN", "program": "dft", "known_error": "In our tests on 21 metals, its reflectance near 633 nm missed the measured one by 4 percentage points in the median, but by 19 to 28 in copper, TiN and AuAl₂, and in an earlier test by 38 in VN."}, "notes": ["The spectrum is that of independent particles, without local fields or spin–orbit coupling. The free electrons' damping isn't calculated, but taken as 0.1 eV. The transitions between bands are smeared by 0.1 eV, and their lifetimes, which would smooth peaks and dips, are left out.", "A reflectance is a flat surface's at normal incidence, and the colour is that of its mirror reflection in daylight. They and ε are means over polarisations. The film is free-standing and has that mean ε, and the sunlight is AM1.5G. The sphere is far smaller than the wavelength, and a value for a range is a mean over photon energy. The dip is the lowest clear local minimum from 390 to 750 nm, and its place is only rough.", "r²SCAN misplaces the f levels of La, so the transitions from or to them are unreliable.", "The lowest plasmon is taken as the first energy at which ε₁ rises through zero with an ε₂ under 2, or under 5 if that zero is sharp. The strongest peak of energy loss can lie far higher. Over 8 eV ε₁ often grazes zero, so the plasmon can be many eV wide, and another zero could have counted. Its energy hasn't been tested against measurement."], "values": {"unscreened_plasma_energy_of_free_electrons_eV": 2.92, "least_unscreened_plasma_energy_over_polarisations_eV": 2.66, "polarisation_of_plasmon_and_onset": "along c", "lowest_plasmon_eV": 10.57, "interband_onset_eV": null, "reflectance_percent": {"450 nm": 53, "550 nm": 47, "633 nm": 54, "650 nm": 56}, "permittivity_at_633_nm": {"ε1": -3.6, "ε2": 14}, "dip_in_reflectance": {"wavelength_nm": 520, "reflectance_percent": 43}, "interband_ε2": {"0.5 eV": 64, "0.75 eV": 40, "1 eV": 29, "1.25 eV": 24, "1.5 eV": 21, "2 eV": 14, "3 eV": 13, "5 eV": 2.9}, "plasmonic_quality_−ε1/ε2_at_633_nm": 0.26, "colour_CIELAB": {"L*": 75, "a*": 9, "b*": -4, "C*": 10}, "sunlight_absorbed_by_an_opaque_piece_percent": 43, "daylight_through_a_10_nm_film_percent": 34, "width_of_hyperbolic_range_eV": 0.0, "absorption_of_a_small_sphere_in_water_um2_per_um3": {"400 to 700 nm": 18, "700 to 1350 nm": 6.3}, "mean_interband_ε2_from_800_to_2500_nm": 33}, "structure": {"cell": {"a": 5.517, "c": 5.525}, "sites": [["Ca", "1a", 0, 0, 0], ["La", "1c", 0.5, 0.5, 0], ["Y", "2e", 0, 0.5, 0.5], ["Ru", "1d", 0.5, 0.5, 0.5]], "relaxed_in": "r²SCAN", "starting_structure": "a calculated one from the Alexandria database"}, "ground_state": {"method": "r²SCAN", "program": "dft", "energy_above_hull_meV_per_atom": 75, "magnetic_order": "none"}, "notes_on_the_results": {"notes": ["The free electrons' plasma energy is 2.92 eV (2.7 across c and 3.4 along c). The plasmon is given for light polarised along c, where the crystal conducts best. That polarisation's ε₁ first rises through zero at 2.18 eV, but with an ε₂ of 14 that is too damped to count as a plasmon. The lowest zero that is sharp, or has little loss, is the plasmon at 10.57 eV.", "Up to 8 eV, the mean ε₂ of the transitions between bands has local peaks of 16 at 2.7 eV and 4.0 at 5.6 eV. For light polarised along c, the ε₂ of the transitions between bands is already over 1 at 0.3 eV, the lowest energy that is looked at, so no onset is given. A clear window, in which it stays under 1 just above the plasmon, is looked for only where the plasmon lies under 5 eV.", "At 633 nm, depending on the polarisation, it reflects 55% across c and 52% along c, a contrast of 3 points.", "Between 0.5 and 5 eV, a small sphere of it in water absorbs with its most prominent peak at 4.92 eV, where its cross-section for each volume is 136 μm² per μm³ and ε is −2.0 + 2.9i. The sphere's plasmon needs ε₁ near −3.5 and a small ε₂.", "From 2.51 eV to 2.69 eV, ε₁ is negative for one polarisation and positive for another, and that is the widest of several such stretches. But to count as hyperbolic it has to be larger in size than ε₂ in both, and no such range is 0.05 eV wide. Within that stretch it comes nearest at 2.61 eV, where ε is 1.7 + 14i across c and −2.5 + 20i along c."]}, "run_times": {"this_property": ["r²SCAN single point with independent-particle optics (5 atoms, 360 k-points, 180-point k-mesh for the optics, 109 bands, k·p interpolation between the k-points): 49 s on 4 vCPUs (Intel Xeon)."]}}